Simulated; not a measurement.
{"formula": "TbScO3", "space_group": "Pnma", "property": "relaxed structure and ground state", "method": {"name": "revPBE+D3", "program": "our DFT code", "in_general": "The crystal is relaxed with density functional theory in our DFT code, a plane-wave PAW code, using revPBE+D3, with spin. That is revPBE, a GGA functional, with the D3(BJ) correction for dispersion forces. DFT starts from a learned potential's guess (PET-MAD or PET-OMat) where that lies near the starting structure, and from the starting structure too where the guess goes far. A few collinear magnetic orders are tried wherever a moment survives, and the relaxation keeps the starting symmetry unless such an order lowers it. All this is at 0 K, for perfectly ordered crystals, without zero-point energy, spin–orbit coupling or a Hubbard U.", "caveats": ["Holding 4f in the core can leave false steps in formation energy against La and Lu, which keep it in the valence. We haven't measured them in revPBE+D3. A frozen 4f shell overstates the lanthanides' contraction. In our r²SCAN tests against measured cells, insulators' volumes were typically 2% too large with Pr or Nd and 1 to 2% too small with Dy to Tm, against 0.5% too large with Y, La or Lu.", "Tb's filled 4f level can really lie above the anions' bands, and narrow the gap greatly. Tb₂O₃'s measured optical gap is 3.8 eV (quoted by Gillen et al., arXiv:1208.0503), while in our test HSE06 gave 5.1 with that shell frozen.", "Our PAW files hold the 4f electrons of Tb in the core, as those of a trivalent ion, so its 4f moments and levels are left out unless a method treats that shell by name."]}, "notes": ["Tb is calculated as trivalent, with its 4f electrons held in the core, so their moment and levels are left out. Its PAW file is pslibrary's, regenerated by Quantum ESPRESSO 7.5's atomic code with an added f projector that was set by agreement with VASP."], "structure": {"cell": {"a": 5.732, "b": 7.915, "c": 5.435}, "sites": [["Tb", "4c", 0.0631, 0.25, 0.4806], ["Sc", "4a", 0, 0, 0], ["O", "4c", 0.4468, 0.25, 0.6271], ["O", "8d", 0.1938, 0.5659, 0.6907]], "relaxed_in": "revPBE+D3", "starting_structure": "a measured one from the Crystallography Open Database", "before_relaxation": {"space_group": "Pnma", "cell": {"a": 5.729, "b": 7.917, "c": 5.465}, "sites": [["Tb", "4c", 0.0595, 0.25, 0.4836], ["Sc", "4a", 0, 0, 0], ["O", "4c", 0.4449, 0.25, 0.6202], ["O", "8d", 0.2007, 0.5564, 0.6918]]}}, "values": {"volume_Å3_per_atom": 12.33, "density_g_per_cm3": 6.78, "formation_energy_eV_per_atom": -3.554, "band_gap_eV": 4.55, "least_direct_gap_eV": 4.55, "magnetic_order_without_4f_moments": "none"}, "measured": ["Measured at an unlisted temperature: a = 5.729 Å, b = 7.917 Å and c = 5.465 Å (Liferovich and Mitchell, Journal of Solid State Chemistry 177, 2188, 2004; COD 1534045). The relaxed volume is 0.5% smaller. In the measured cell, the relaxed fractional coordinates put every atom within 0.09 Å of its measured place."], "notes_on_the_results": {"notes": ["Relaxed TbScO₃: space group Pnma, 20 atoms in the primitive cell, 12.33 Å³ per atom, 6.78 g/cm³", "Neighbours: Tb has 8 O at 2.23 to 2.85 Å [1 more O at 3.37 Å]. Sc has 6 O (2 at 2.08, 2 at 2.10 and 2 at 2.12 Å) [ScO₆ octahedron]. O1 has 2 Sc at 2.12 Å and 2 Tb at 2.23 and 2.34 Å. O2 has 2 Sc at 2.08 and 2.10 Å and 3 Tb (1 at 2.27, 1 at 2.56 and 1 at 2.85 Å). The shortest Tb–Sc distance is 3.19 Å, Tb–Tb 3.81 Å and Sc–Sc 3.95 Å.", "Formation energy: −3.554 eV per atom, from hcp Tb (space group P6_3/mmc), hcp Sc (space group P6_3/mmc) and O₂ molecules.", "Holding 4f in the core can leave false steps in formation energy against La and Lu, which keep it in the valence. We haven't measured them in revPBE+D3. A frozen 4f shell overstates the lanthanides' contraction. In our r²SCAN tests against measured cells, insulators' volumes were typically 2% too large with Pr or Nd and 1 to 2% too small with Dy to Tm, against 0.5% too large with Y, La or Lu. Tb's filled 4f level can really lie above the anions' bands, and narrow the gap greatly. Tb₂O₃'s measured optical gap is 3.8 eV (quoted by Gillen et al., arXiv:1208.0503), while in our test HSE06 gave 5.1 with that shell frozen.", "Magnetism: no moments survive from a start with parallel spins. Tb's 4f moment is left out, since its 4f electrons are held in the core.", "Band gap (revPBE+D3): 4.55 eV, direct, at Γ."]}, "run_times": {"this_calculation": ["Our DFT code, revPBE+D3 single point, 2 runs (20 atoms): 10 s (36 k-points, spin-polarised) and 10 s (150 k-points) on 4 vCPUs (AMD EPYC).", "Our DFT code, revPBE+D3 relaxation (20 atoms, 36 k-points, 7 steps): 26 s on 4 vCPUs (AMD EPYC).", "Our DFT code, revPBE+D3 single point with band energies, 2 runs (20 atoms, 36 k-points): 5 s (bands at 4 k-points) and 16 s (bands at 70 k-points) on 4 vCPUs (AMD EPYC).", "s-dftd3, D3 dispersion energies at several volumes (20 atoms): 2 s on 4 vCPUs (AMD EPYC).", "Together these used 4.6 vCPU-minutes."]}}